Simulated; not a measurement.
{"formula": "AgBiO3", "space_group": "Cmmm", "property": "relaxed structure and formation energy", "method": {"name": "r²SCAN", "program": "dft", "known_error": "On oxides and halides in our tests, it missed measured formation enthalpies by 0.07 eV per atom and volumes by 1% on average. Its competing phases and elements may have used any of our builds. Put on one zero, their energies agreed within 0.13 meV per atom in nine of ten, but about one magnetic run in fifty ended in another state."}, "notes": ["DFT took every step of the relaxation. No distortion of lower symmetry was looked for, except any that an order of spins or orbitals brings, so the crystal may be unstable against one.", "The values with spin–orbit coupling rest on a further run, with no atom moved and the spins started along c. All the others leave it out. In our tests on four compounds of Pb, formation energies lay 0.12 eV per atom below measured enthalpies on average without the coupling, and 0.03 below with it.", "The hull is built from a list of measured and predicted phases of these elements, in the same method. Most of those were relaxed by a learned potential and then loosely by DFT, which in a few left the potential's cell as it was.", "In our tests the cohesive energies of 22 transition metals missed by 0.4 eV per atom on average, and a compound carries its elements' errors in proportion.", "Without spin–orbit coupling, which lowers free atoms of Tl, Pb, Bi and Po, the cohesive energy is too high.", "The states at the Fermi level are averaged over about 0.1 eV.", "A label such as Ag1 counts that element's sites, in the structure's order.", "The formation energy is relative to fcc Ag, rhombohedral Bi and O₂ molecules.", "Without a U, r²SCAN can turn an insulating oxide or halide with moments into a metal.", "r²SCAN can give a metal moments that are too large, or that the real one lacks, and can choose the wrong order."], "caution": "Some of these results are doubtful; see the notes after them.", "structure": {"cell": {"a": 7.936, "b": 10.78, "c": 3.48}, "sites": [["Ag", "2a", 0, 0, 0], ["Ag", "2b", 0.5, 0, 0], ["Bi", "4f", 0.25, 0.25, 0.5], ["O", "4j", 0, 0.1441, 0.5], ["O", "8p", 0.1784, 0.3664, 0]], "relaxed_in": "r²SCAN", "before_relaxation": {"source": "a calculated one from the Materials Project", "space_group": "Cmmm", "cell": {"a": 7.95, "b": 10.757, "c": 3.491}, "sites": [["Ag", "2a", 0, 0, 0], ["Ag", "2b", 0.5, 0, 0], ["Bi", "4f", 0.25, 0.25, 0.5], ["O", "4j", 0, 0.1423, 0.5], ["O", "8p", 0.1773, 0.3674, 0]]}}, "values": {"formation_energy_eV_per_atom": -0.655, "energy_above_hull_meV_per_atom": 67, "cohesive_energy_eV_per_atom": 3.39, "band_gap_eV": 0.0, "states_at_fermi_level_per_eV_per_atom": 0.22, "unenhanced_sommerfeld_coefficient_mJ_per_K2_per_mol_of_atoms": 0.51, "density_g_per_cm3": 8.14, "volume_Å3_per_atom": 14.89, "magnetic_order": "antiferromagnetic", "kind_of_order_is_decided_in_this_method": false, "net_moment_μB_per_formula_unit": 0.0, "formation_energy_with_spin_orbit_eV_per_atom": -0.559, "band_gap_with_spin_orbit_eV": 0.0, "states_at_fermi_level_with_spin_orbit_per_eV_per_atom": 0.22, "dimensions_of_bonding": 3, "is_polar": false, "nearest_neighbours_Å": {"Ag–O": 2.02, "Bi–O": 2.22}, "neighbours": {"Ag1": "8 O (4 at 2.33 and 4 at 2.93 Å)", "Ag2": "4 O at 2.02 Å [AgO₄ square]", "Bi": "6 O (4 at 2.22 and 2 at 2.29 Å) [BiO₆ octahedron, angles 77 to 103°]", "O1": "2 Bi at 2.29 Å and 2 Ag at 2.33 Å", "O2": "2 Ag at 2.02 and 2.93 Å and 2 Bi at 2.22 Å"}, "shortest_distances_of_other_pairs_Å": {"Ag–Ag": 3.48, "Bi–Bi": 3.48, "Ag–Bi": 3.77}, "lowest_mixture_of_other_formulas": [{"formula": "BiO2", "space_group": "C2/c", "share_of_atoms": 0.6, "formation_energy_eV_per_atom": -1.1, "structure_is_from": "the Materials Project"}, {"formula": "AgO", "space_group": "P2_1/c", "share_of_atoms": 0.4, "formation_energy_eV_per_atom": -0.156, "structure_is_from": "the Materials Project"}], "energy_above_that_mixture_meV_per_atom": 67, "lower_form_from_a_second_start": {"space_group": "Cmmm", "cell": {"a": 7.802, "b": 11.135, "c": 3.39}, "sites": [["Ag", "2a", 0, 0, 0], ["Ag", "2b", 0.5, 0, 0], ["Bi", "4f", 0.25, 0.25, 0.5], ["O", "4j", 0, 0.1657, 0.5], ["O", "8p", 0.1883, 0.367, 0]]}}, "measured": ["Measured on AgBiO3 (ilmenite-type, R-3): density 8.18 g/cm³ (296 K, from unit cell, neutron powder diffraction).", "Measured on AgBiO3 (R-3): optical gap 0.8 eV (diffuse reflectance).", "Measured on AgBiO3 (R-3): optical gap 0.87 eV (diffuse reflectance).", "Measured on AgBiO3 (R-3): volume 14.81 Å³/atom (diffraction)."], "notes_on_the_results": {"notes": ["Through its 8 O, Ag1 shares edges with 4 Ag and 8 Bi. Through its 4 O, Ag2 shares edges with 2 Ag, and corners with 8 Bi. Through its 6 O, Bi shares edges with 4 Ag and 2 Bi, and corners with 4 Ag and 2 Bi (Bi–O–Bi 120°).", "Started from a learned potential's guess instead, DFT relaxes the crystal into another form, with space group Cmmm and 14.73 Å³ per atom, which is 4 meV per atom lower. That form is antiferromagnetic, with moments of up to 0.21 μB within atomic spheres.", "Neighbours in that form: Ag1 has 8 O (4 at 2.51 and 4 at 2.85 Å). Ag2 has 4 O at 2.09 Å [AgO₄ square]. Bi has 6 O (2 at 2.16 and 4 at 2.19 Å) [BiO₆ octahedron, angles 79 to 101°]. O1 has 2 Bi at 2.16 Å (129° apart) and 2 Ag at 2.51 Å. O2 has 2 Ag at 2.09 and 2.85 Å and 2 Bi at 2.19 Å. The shortest Ag–Ag distance is 3.39 Å, Bi–Bi 3.39 Å and Ag–Bi 3.80 Å.", "The other values and the later notes are of the crystal, and not of that form.", "Another structure of this formula, a measured one (COD 1509237) in space group R-3, lies 6 meV per atom below the crystal. That structure has a formation energy of −0.661 eV per atom and 14.7 Å³ per atom, and is listed with 10 atoms in its primitive cell. On its own mesh of k-points, that structure's gap is zero in r²SCAN.", "The magnetic order is undecided, since the lowest states are too close to rank with confidence.", "Its electrons could fill whole bands, but these overlap the next by at least 0.85 eV."]}, "run_times": {"relaxation_and_ground_state": ["The learned potential PET-MAD, first guess at the structure, which DFT may not use (10 atoms): 9 s on 4 vCPUs (Intel Xeon).", "r²SCAN single point, 20 runs: from 11 s (10 atoms, 160 k-points, light settings) to 60 s (20 atoms, 72 k-points, spin-polarised, light settings) on 4 vCPUs (Intel Xeon), summing to 8.3 min.", "r²SCAN single point, 6 runs (spin-polarised): from 9 s (20 atoms, 80 k-points, light settings) to 16 s (40 atoms, 48 k-points, light settings) on 16 vCPUs (AMD EPYC), summing to 69 s.", "r²SCAN relaxation, 5 runs: from 9 s (10 atoms, 288 k-points, 7 steps) to 28 s (20 atoms, 330 k-points, spin-polarised, 5 steps) on 16 vCPUs, summing to 95 s.", "r²SCAN single point with band energies (20 atoms, 330 k-points, bands at 162 k-points, spin-polarised): 29 s on 16 vCPUs (AMD EPYC).", "r²SCAN single point with density of states (20 atoms, 72 k-points, 576-point k-mesh for the density of states, spin-polarised): 18 s on 16 vCPUs (AMD EPYC).", "r²SCAN+SOC single point with density of states (20 atoms, 72 k-points, 576-point k-mesh for the density of states): 3.4 min on 16 vCPUs (Intel Xeon).", "Together these used 2.4 vCPU-hours."]}}